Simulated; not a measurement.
{"formula": "Y2Cu4Zn5", "space_group": "Immm", "property": "plasma frequency and Fermi velocity", "method": {"name": "r²SCAN", "program": "The DFT code and BoltzTraP2 26.3.1", "known_error": "In our tests on 28 metals, its plasma frequencies missed the measured ones by 13% in the median and were mostly too high, most of all in the magnets Fe and FeSn, at 1.7 and 2.6 times the measured."}, "notes": ["BoltzTraP2 interpolated the bands from 463 irreducible k-points. The sums over the Fermi surface are at 300 K, without spin–orbit coupling. The plasma frequency is Drude's, unscreened. All electrons are taken to have one mean free path λ, which isn't calculated. Correlations that make electrons heavier are left out."], "values": {"plasma_frequency_eV": 4.09, "rms_fermi_velocity_1e5_m_per_s": 4.98, "resistivity_times_mean_free_path_1e-16_ohm_m2": 15.6, "lowest_plasma_frequency_eV": 3.56, "highest_plasma_frequency_eV": 4.55, "resistivity_times_mean_free_path_along_best_axis_1e-16_ohm_m2": 13.3, "resistivity_times_mean_free_path_along_worst_axis_1e-16_ohm_m2": 20.4}, "structure": {"cell": {"a": 5.095, "b": 8.358, "c": 8.45}, "sites": [["Y", "4i", 0, 0, 0.2359], ["Cu", "8l", 0, 0.3354, 0.2553], ["Zn", "2b", 0, 0.5, 0.5], ["Zn", "8n", 0.2455, 0.2798, 0]], "relaxed_in": "r²SCAN", "starting_structure": "a calculated one from the Alexandria database"}, "ground_state": {"method": "r²SCAN", "program": "dft", "energy_above_hull_meV_per_atom": 84, "magnetic_order": "none"}, "notes_on_the_results": {"notes": ["The plasma frequency is 4.55 eV along c, 4.11 along a and 3.56 along b, with a root mean square of 4.09. On their own k-mesh, these sums have 0.42 states per eV and atom at the Fermi level.", "The resistivity times λ is 13.3 × 10⁻¹⁶ Ω m² along c, 14.7 along a and 20.4 along b, with a harmonic mean of 15.6."]}, "run_times": {"this_property": ["r²SCAN single point with band energies, 5 runs (11 atoms, 256 k-points): from 9 s (bands at 72 k-points) to 21 s (bands at 320 k-points) on 16 vCPUs (AMD EPYC), summing to 77 s.", "BoltzTraP2, band interpolation and Boltzmann transport, 3 runs (11 atoms, 6 bands): from 5 s (72 irreducible k-points) to 7 s (463 irreducible k-points) on 4 vCPUs (AMD EPYC), summing to 18 s.", "Together these used 22 vCPU-minutes."]}}